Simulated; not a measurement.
{"formula": "C13H19ClO4", "space_group": "P2_1", "property": "effective masses", "method": {"name": "r²SCAN+rVV10 without spin–orbit coupling or phonons, as the bare bands' conductivity masses, averaged over each edge's carriers at 300 K", "program": "The DFT code and BoltzTraP2 26.3.1"}, "notes": ["A carrier's mass is the harmonic mean over directions.", "The distance to the next band is the least at one k-point, among the states within 0.1 eV of the edge.", "A density-of-states mass gives the effective density of states at 300 K, and can lie under the conductivity mass where a band isn't parabolic.", "Values are capped at 50 mₑ. A heavier mass is only rough, and the interpolation's noise can make it far too light.", "Coordinates of k are in the reciprocal axes of the conventional cell.", "The remaining notes are on the crystal's structure and ground state.", "In a crystal of molecules, the gap in r²SCAN+rVV10 was typically 35 to 45% narrower than by G₀W₀ in our tests."], "structure": {"cell": {"a": 5.385, "b": 9.364, "c": 12.711, "beta": 90.83}, "sites": [["C", "2a", 0.0105, 0, 0.2386], ["C", "2a", 0.0292, 0.4098, 0.8565], ["C", "2a", 0.0371, 0.9109, 0.3386], ["C", "2a", 0.1617, 0.2899, 0.8524], ["C", "2a", 0.1826, 0.3851, 0.4209], ["C", "2a", 0.1701, 0.2994, 0.6521], ["C", "2a", 0.2195, 0.2022, 0.9481], ["C", "2a", 0.229, 0.4642, 0.5234], ["C", "2a", 0.2591, 0.8549, 0.8181], ["C", "2a", 0.2789, 0.2367, 0.7536], ["C", "2a", 0.334, 0.0083, 0.8375], ["C", "2a", 0.3772, 0.5993, 0.5095], ["C", "2a", 0.3876, 0.5239, 0.1435], ["H", "2a", 0.0469, 0.9467, 0.0695], ["H", "2a", 0.0986, 0.2806, 0.4341], ["H", "2a", 0.0578, 0.448, 0.3709], ["H", "2a", 0.0917, 0.2257, 1.0116], ["H", "2a", 0.1037, 0.2097, 0.6037], ["H", "2a", 0.0579, 0.8474, 0.8098], ["H", "2a", 0.1379, 0.5782, 0.7517], ["H", "2a", 0.2216, 0.8624, 0.3408], ["H", "2a", 0.358, 0.3697, 0.3805], ["H", "2a", 0.2883, 0.4838, 0.2115], ["H", "2a", 0.2906, 0.6677, 0.4501], ["H", "2a", 0.3215, 0.7879, 0.8835], ["H", "2a", 0.3316, 0.462, 0.0744], ["H", "2a", 0.3282, 0.6338, 0.1305], ["H", "2a", 0.344, 0.8168, 0.746], ["H", "2a", 0.4083, 0.2259, 0.9773], ["H", "2a", 0.3904, 0.6572, 0.5837], ["H", "2a", 0.4774, 0.2649, 0.7557], ["H", "2a", 0.4356, 0.0726, 0.5157], ["O", "2a", -0.0085, 0.4959, 0.5702], ["O", "2a", 0.1961, 0.0536, 0.9263], ["O", "2a", 0.2529, 0.0847, 0.7462], ["O", "2a", 0.3559, 0.3773, 0.5986], ["Cl", "2a", 0.2884, 0.1074, 0.2222]], "relaxed_in": "r²SCAN+rVV10", "starting_structure": "a measured one from the Crystallography Open Database"}, "values": {"electron_mass_mₑ": 4.5, "electron_masses_by_direction_mₑ": {"along b": 2.2, "along a": 4.9, "along c": "over 50"}, "electron_density_of_states_mass_mₑ": 4.4, "effective_density_of_conduction_states_at_300_K_per_cm3": 2.3e+20, "conduction_bottom_at": "zone-boundary point k = (0.5, 0, 0)", "distance_to_the_next_conduction_band_eV": 0.16, "hole_mass_mₑ": 13, "hole_masses_by_direction_mₑ": {"along a": 7.2, "along b": 18, "along c": 32}, "hole_density_of_states_mass_mₑ": 11, "effective_density_of_valence_states_at_300_K_per_cm3": 9.1e+20, "valence_top_at": "zone-boundary point k = (0.5, 0, 0)", "distance_to_the_next_valence_band_eV": 0.0}, "ground_state": {"method": "r²SCAN+rVV10", "program": "dft", "energy_above_hull_meV_per_atom": 201, "magnetic_order": "none"}, "notes_on_the_results": {"notes": ["Electrons, whose edge lies at the zone-boundary point k = (0.5, 0, 0): 2.19 mₑ along b, 4.90 along a and 250 along c, with a harmonic mean of 4.51. Their density-of-states mass, with all bands and valleys, is 4.42 mₑ. At the edge's own wavevector, the next band lies 0.34 eV higher. Among the states within 0.1 eV of the edge, that vertical distance falls to about 0.16 eV.", "The remaining notes are on the crystal's structure and ground state.", "Its volume ends 7% smaller than in the measured structure from which it began. The calculation leaves out thermal and zero-point expansion."], "on_the_method": {"known_error": "We have no test on crystals of molecules or on bands as narrow as its electrons' and holes', whose masses depend strongly on the functional, and whose real carriers often hop as small polarons."}}, "run_times": {"this_property": ["r²SCAN+rVV10 single point with band energies, 6 runs (74 atoms, 16 k-points): from 10 s (bands at 1 k-point) to 2.4 min (bands at 320 k-points) on 16 vCPUs (AMD EPYC), summing to 7.0 min.", "BoltzTraP2, band interpolation and Boltzmann transport (74 atoms, 8 bands, 294 irreducible k-points): 4 s on 4 vCPUs (AMD EPYC).", "Together these used 1.9 vCPU-hours."]}}